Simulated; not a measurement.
{"formula": "OsB2", "space_group": "Pmmn", "property": "the elastic constants, and the bulk, shear and Young's moduli, in HSE06+D3", "method": {"name": "small strains in HSE06, starting from the crystal as relaxed in HSE06+D3", "program": "dft", "run_in": "HSE06+D3", "as_run": ["The DFT code strained the relaxed crystal in HSE06+D3. Its stresses are corrected for a coarse k-mesh by runs of r²SCAN+rVV10. r²SCAN+rVV10 has next to no gap there, so a second coarse mesh checks that correction."], "in_general": "The crystal is relaxed in HSE06, with D3 dispersion if its ground state is in HSE06+D3 or has layers, chains or molecules, and strained slightly along each independent direction, in its magnetic order. Each cell's atoms are relaxed on a coarse k-mesh, and r²SCAN's change of stress on a fine one corrects for that, except in magnetic, correlated or nearly gapless insulators. The moduli are Hill's means at 0 K. The DFT code relaxes the crystal and each strained cell's atoms, and gives the stresses. Our own scripts combine them and fit the constants.", "caveats": ["Those differ slightly, which adds to the error of any difference between the runs, and can by itself fail a check."]}, "notes": ["The DFT code strained the relaxed crystal in HSE06+D3. Its stresses are corrected for a coarse k-mesh by runs of r²SCAN+rVV10. r²SCAN+rVV10 has next to no gap there, so a second coarse mesh checks that correction."], "structure": {"origin_choice": 2, "cell": {"a": 2.827, "b": 4.629, "c": 4.043}, "sites": [["Os", "2a", 0.25, 0.25, 0.1545], ["B", "4e", 0.25, 0.0557, 0.6385]], "relaxed_in": "HSE06+D3", "starting_structure": "a measured one from the Crystallography Open Database"}, "values": {"bulk_modulus_in_HSE06+D3_in_GPa": 358, "shear_modulus_in_HSE06+D3_in_GPa": 202, "Young's_modulus_in_HSE06+D3_in_GPa": 510}, "notes_on_the_results": {"notes": ["Elastic constants in GPa (atoms relaxed under strains of about 2%, x along a and y in the plane of a and b): C₁₁ = 646, C₁₂ = 196, C₁₃ = 134, C₂₂ = 661, C₂₃ = 198, C₃₃ = 880, C₄₄ = 244, C₅₅ = 87.2, C₆₆ = 226.", "A polycrystal, by Hill's mean: bulk modulus 358 GPa, shear modulus 202 GPa, Young's modulus 510 GPa, Poisson's ratio 0.26.", "With 378 k-points on the coarse mesh in place of 250, the bulk and shear moduli are 358 and 202 GPa, and single strains' stiffnesses move by up to 1%.", "Held at HSE06+D3's lattice and not its own, and with its atoms relaxed, r²SCAN+rVV10 gives a bulk modulus of 376 GPa and a shear modulus of 203 GPa."], "on_the_method": {"caveats": ["With 378 k-points on the coarse mesh in place of 250, the bulk and shear moduli are 358 and 202 GPa, and single strains' stiffnesses move by up to 1%."]}}, "run_times": {"this_calculation": ["r²SCAN+rVV10 relaxation in a fixed cell for the elastic constants, 7 runs (6 atoms, 6,120 k-points): from 21 s (4 steps) to 2.1 min (6 steps) on 16 vCPUs (AMD EPYC), summing to 7.8 min.", "HSE06+D3 relaxation in a fixed cell for the elastic constants, 6 runs (6 atoms, 250 k-points): from 48 s (4 steps) to 3.7 min (5 steps) on 16 vCPUs (AMD EPYC), summing to 14 min.", "r²SCAN+rVV10 single point for the elastic constants, 12 runs (6 atoms): from 4 s (250 k-points) to 6 s (378 k-points) on 4 vCPUs (AMD EPYC), summing to 59 s.", "r²SCAN+rVV10 single point for the elastic constants, 6 runs (6 atoms, 6,120 k-points): 8 to 21 s each on 16 vCPUs (AMD EPYC), summing to 82 s.", "HSE06+D3 single point for the elastic constants, 6 runs (6 atoms, 378 k-points): 24 s to 1.8 min each on 16 vCPUs (AMD EPYC), summing to 4.5 min.", "Together these used 7.4 vCPU-hours."]}}